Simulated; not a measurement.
{"formula": "Y3MgZn", "space_group": "Cmcm", "property": "plasma frequency and Fermi velocity", "method": {"name": "r²SCAN", "program": "The DFT code and BoltzTraP2 26.3.1", "known_error": "In our tests on 28 metals, its plasma frequencies missed the measured ones by 13% in the median and were mostly too high, most of all in the magnets Fe and FeSn, at 1.7 and 2.6 times the measured."}, "notes": ["BoltzTraP2 interpolated the bands from 6188 irreducible k-points. The sums over the Fermi surface are at 300 K, without spin–orbit coupling, averaged over magnetic domains. The plasma frequency is Drude's, unscreened. All electrons are taken to have one mean free path λ, which isn't calculated. Correlations that make electrons heavier are left out.", "These are the figures of the magnetic order that is given, and can change much with that order.", "The remaining notes are on the crystal's structure and ground state.", "r²SCAN can give a metal moments that are too large, or that the real one lacks, and can choose the wrong order."], "values": {"plasma_frequency_eV": 1.68, "rms_fermi_velocity_1e5_m_per_s": 1.74, "resistivity_times_mean_free_path_1e-16_ohm_m2": 32.8, "lowest_plasma_frequency_eV": 1.58, "highest_plasma_frequency_eV": 1.76, "resistivity_times_mean_free_path_along_best_axis_1e-16_ohm_m2": 29.2, "resistivity_times_mean_free_path_along_worst_axis_1e-16_ohm_m2": 36.6}, "structure": {"cell": {"a": 5.164, "b": 20, "c": 5.186}, "sites": [["Y", "4c", 0, 0.0628, 0.25], ["Y", "4c", 0, 0.2493, 0.25], ["Y", "4c", 0, 0.4352, 0.25], ["Mg", "4c", 0, 0.8432, 0.25], ["Zn", "4c", 0, 0.6603, 0.25]], "relaxed_in": "r²SCAN", "starting_structure": "a calculated one from the Alexandria database"}, "ground_state": {"method": "r²SCAN", "program": "dft", "energy_above_hull_meV_per_atom": 54, "magnetic_order": "antiferromagnetic"}, "notes_on_the_results": {"notes": ["The plasma frequency is 1.76 eV along c, 1.71 along a and 1.58 along b, with a root mean square of 1.68. On their own k-mesh, these sums have 0.96 states per eV and atom at the Fermi level.", "The resistivity times λ is 29.2 × 10⁻¹⁶ Ω m² along c, 33.4 along a and 36.6 along b, with a harmonic mean of 32.8."]}, "run_times": {"this_property": ["r²SCAN single point with band energies, 24 runs (20 atoms, 192 k-points, spin-polarised): from 63 s (bands at 46 k-points) to 3.4 min (bands at 537 k-points) on 16 vCPUs (AMD EPYC), summing to 63 min.", "BoltzTraP2, band interpolation and Boltzmann transport, 5 runs (20 atoms, 26 bands): from 3 s (46 irreducible k-points) to 24 s (2,147 irreducible k-points) on 4 vCPUs (AMD EPYC), summing to 42 s.", "BoltzTraP2, band interpolation and Boltzmann transport (20 atoms, 26 bands, 6,188 irreducible k-points): 2.5 min on 32 vCPUs (AMD EPYC).", "Together these used 18 vCPU-hours."]}}